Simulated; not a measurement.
{"formula": "La3Ni4Si4", "space_group": "Immm", "property": "electron–phonon coupling and superconductivity", "method": {"name": "Harmonic phonons and their coupling to the electrons by linear response in r²SCAN, without spin–orbit coupling, and then the isotropic Eliashberg equations, with an assumed μ* of 0.13, the conventional value (arXiv:cond-mat/9604124), which we take at the phonons' root mean square energy", "program": "dft", "known_error": "In our tests on 39 superconductors it gave 0.3 to 5.5 times the measured transition temperature, and typically 1.3 times, on 20 its λ was typically 1.5 times the value inferred from experiment, and a few metals that hardly superconduct, or don't, got transitions of up to 12 K."}, "notes": ["The mesh of phonons stands for a supercell 12 Å wide. The electrons' smearing of 0.4 eV, with which the phonons were calculated, can hide a weak charge-density wave. For the sums over the Fermi surface, the phonons and their coupling were interpolated onto a much denser mesh.", "Spin fluctuations are left out, and if they are strong here they would lower the transition, or remove it.", "In our test, V and two compounds of Ni got three to five times their measured transitions, and other crystals that are rich in V, Cr or Ni may too.", "Our own script gets the gap at 0 K, which is Δ and not 2Δ, from the isotropic transition by Mitrović's fit, the coherence length from that gap, and the penetration depth from λ and the plasma energy, as means over directions for a crystal without defects."], "caution": "Some of these results are doubtful; see the notes after them.", "structure": {"cell": {"a": 4.103, "b": 4.214, "c": 23.514}, "sites": [["La", "2a", 0, 0, 0], ["La", "4j", 0.5, 0, 0.1501], ["Ni", "4i", 0, 0, 0.2482], ["Ni", "4j", 0.5, 0, 0.3995], ["Si", "4i", 0, 0, 0.4477], ["Si", "4j", 0.5, 0, 0.2982]], "relaxed_in": "r²SCAN", "starting_structure": "a calculated one from the Materials Project"}, "values": {"electron_phonon_coupling_lambda": 0.61, "lambda_by_the_element_that_moves": {"La": 0.24, "Ni": 0.22, "Si": 0.15}, "three_lowest_branches_share_of_lambda_percent": 22, "most_strongly_coupled_share_of_the_zone_that_gives_half_of_lambda_percent": 44, "superconducting_temperature_K": 2.5, "superconducting_temperature_at_other_mu_star_K": {"0.10": 3.6, "0.16": 1.6}, "superconducting_temperature_anisotropic_K": 2.6, "superconducting_temperature_by_mcmillans_formula_K": 2.8, "superconducting_temperature_by_allen_and_dynes_formula_K": 2.9, "superconducting_gap_meV": 0.38, "gap_spread_percent": 53, "london_penetration_depth_nm": 76, "coherence_length_nm": 110, "sommerfeld_coefficient_with_phonon_enhancement_mJ_per_K2_per_mol_of_formula_units": 30, "states_of_both_spins_at_fermi_level_per_eV_per_atom": 0.73, "plasma_energy_eV": 3.3, "root_mean_square_fermi_speed_1e6_m_per_s": 0.32, "coupling_weighted_logarithmic_mean_phonon_energy_meV": 14, "coupling_weighted_root_mean_square_phonon_energy_meV": 19, "lambda_times_mean_square_phonon_energy_meV2": 220, "phonon_energy_below_which_half_of_lambda_lies_meV": 13, "highest_phonon_energy_meV": 43}, "measured": ["The measured superconducting critical temperature is 1 K (quoted by Kasahara et al., arXiv:0708.0129, 2007)."], "ground_state": {"method": "r²SCAN", "program": "dft", "energy_above_hull_meV_per_atom": 12, "magnetic_order": "none"}, "notes_on_the_results": {"notes": ["The density of states is averaged over much less than 0.1 eV, and a mean over that range differs from it.", "The anisotropic transition temperature is from equations that let the gap vary over the Fermi surface, and follow the density of states away from the Fermi level. At a quarter of that temperature, the middle 90% of the states at the Fermi level have gaps of 0.30 to 0.50 meV, a spread of 53% of their mean.", "With an eighth of the points on the mesh for the Fermi surface, λ comes out within 1%, and the transition within 0.1 K. The full mesh's density of states is within 3% of the converged one. The phonons' own mesh wasn't refined. The phonons were calculated directly at none of the wavevectors that would double the primitive cell, so an instability there could be missed."]}, "run_times": {"this_property": ["r²SCAN single point, 2 runs (11 atoms): 6 s (49 k-points) and 31 s (480 k-points) on 4 vCPUs (AMD EPYC).", "r²SCAN relaxation (11 atoms, 200 k-points, 3 steps): 10 s on 16 vCPUs (AMD EPYC).", "r²SCAN DFPT electron–phonon coupling with its ground state, Boltzmann resistivity and Eliashberg equations (11 atoms, 243 k-points, 9-point q-mesh, 4,608-point fine k- and q-mesh): 76 min on 60 vCPUs (Intel Xeon).", "Together these used 76 vCPU-hours."]}}